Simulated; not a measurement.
{"material": "amorphous Si₇₄La₂₆ oxide", "family": "optical oxide films and glasses", "design": {"base": "Si", "second": "La", "second_percent": 26, "third": null, "third_percent": 0, "fourth": null, "fourth_percent": 0}, "nominal_atomic_percent": {"La": 9.06, "O": 65.16, "Si": 25.78}, "method": "One cell of this glass, which learned potentials quenched from the melt and DFT then relaxed. One cell's values scatter about the glass's. Springs kept the hot anions from pairing. So fast a quench leaves more disorder than a real glass has, and the composition may really crystallise or unmix. VASP then calculated the cells in r²SCAN+rVV10 at one k-point, without spin. A cell counts as relaxed if no force is over 0.15 eV/Å. A learned potential proposes how the ions follow a strain or a field, and directions in which it slides are pinned. That can leave one cell's modulus a fifth too high. The moduli are Voigt's averages, an upper bound. Neighbours are counted within 1.32 times the cation's usual distance to its three nearest anions, and their means are over the cations. The mean bond length averages each kind of bond's median. The formation energy is from the elements' crystals and molecules, whose runs had their own cutoff and k-meshes, with no correction. The electrons' responses are plain r²SCAN's. The spectrum is of independent electrons on a finer mesh, with the empty bands raised by HSE06's shift. Tauc's line is fitted where α is 30,000 to 200,000 per cm, and no gap is given where it ends well below the cells' lowest transitions. The index is at 633 nm, from ε∞ in a finite field, with that spectrum's dispersion.", "check_against_measurements": {"summary": "Against measurements on dense films and bulk glasses of oxides and oxynitrides, this method's mean error, and its root-mean-square error in a change, were: density 1% low and 5% (45 cases); Young's modulus 18% low and 21% (29 cases); index 1% high and 3% (34 cases); dielectric constant κ 3% low and 37% (76 cases); Tauc gap 13% low and 23% (31 cases, and 1 with no value). Over amorphous materials of all sorts, they were 1% high and 2% for 50 bond lengths, and 1% high and 13% for 53 coordination numbers. No formation energy or thermal conductivity was compared.", "properties": {"density": {"bar": "met", "least_change_taken_as_resolved": "12%"}, "Young's modulus": {"bar": "missed, with an error in a change of 21% (23% among films), against a bar of 11% and 64% for predicting no change", "least_change_taken_as_resolved": "26%"}, "refractive index": {"bar": "missed, with an error in a change of 4.1% among films, against a bar of 3.5% and 19% for predicting no change", "least_change_taken_as_resolved": "7%"}, "dielectric constant κ": {"bar": "missed, with an error in a change of 37% (45% among films), against a bar of 15% and 90% for predicting no change", "least_change_taken_as_resolved": "57%"}, "Tauc gap": {"bar": "missed, with an error in a change of 23%, against a bar of 9% and 39% for predicting no change", "least_change_taken_as_resolved": "26%"}, "mean bond length": {"bar": "missed, with an error in a change of 2.7% among films, against a bar of 2% and 22% for predicting no change", "least_change_taken_as_resolved": "4%"}, "mean coordination number": {"bar": "missed, with an error in a change of 13% (15% among films), against a bar of 10% and 69% for predicting no change", "least_change_taken_as_resolved": "17%"}}}, "atoms_in_the_cell": {"La": 8, "O": 64, "Si": 26}, "density_g_per_cm3": 3.436, "youngs_modulus_gpa": 70.095, "mean_coordination": 4.559, "mean_bond_length_angstrom": 1.902, "formation_energy_ev_per_atom": -3.172, "static_dielectric_constant": 7.527, "refractive_index": 1.64, "tauc_gap_ev": 6.656, "bulk_modulus_gpa": 50.336, "shear_modulus_gpa": 27.642, "electronic_dielectric_constant": 2.654, "hse06_gap_between_levels_at_gamma_ev": 6.071, "failures": [], "structure_from_the_learned_potential": {"cubic_cell_side_angstrom": 11.116, "positions_angstrom": {"La": [[2.244, 0.801, 3.323], [11.095, 9.566, 10.932], [7.142, 9.924, 0.992], [3.174, 7.327, 4.254], [7.899, 2.689, 6.614], [1.092, 5.505, 1.596], [2.769, 5.626, 7.894], [4.42, 1.324, 0.137]], "O": [[1.943, 1.706, 5.415], [0.886, 6.966, 3.729], [6.774, 6.57, 6.408], [1.551, 6.652, 6.189], [6.232, 3.553, 11.105], [3.153, 5.481, 2.908], [2.847, 1.076, 7.812], [8.916, 8.281, 7.793], [2.537, 9.873, 9.006], [8.533, 3.014, 10.314], [9.082, 3.18, 4.37], [6.978, 1.727, 4.085], [5.238, 8.551, 5.358], [10.82, 7.231, 0.573], [5.941, 10.04, 7.294], [4.369, 3.498, 4.222], [4.332, 8.062, 9.988], [0.953, 10.586, 6.989], [8.288, 5.524, 3.889], [10.381, 7.904, 5.652], [3.614, 3.394, 6.757], [10.78, 1.954, 1.13], [4.609, 1.139, 2.72], [10.524, 5.286, 5.213], [5.014, 5.564, 8.228], [7.648, 4.771, 8.347], [0.356, 1.895, 9.747], [0.445, 10.797, 2.218], [3.383, 9.887, 6.487], [9.07, 5.565, 10.5], [10.422, 4.652, 2.574], [6.395, 5.261, 2.012], [4.083, 5.681, 5.697], [8.474, 6.913, 1.702], [7.322, 9.865, 9.381], [6.923, 7.197, 8.939], [2.326, 9.051, 0.279], [10.039, 3.902, 8.492], [6.927, 1.098, 0.365], [5.19, 0.382, 9.37], [10.395, 10.396, 8.98], [7.345, 1.051, 7.925], [7.899, 8.684, 5.363], [1.301, 3.226, 7.632], [4.048, 7.69, 1.51], [6.501, 7.225, 3.681], [8.869, 8.191, 10.457], [9.332, 0.949, 3.096], [1.284, 3.871, 0.008], [1.904, 7.305, 9.357], [2.967, 9.536, 2.957], [2.134, 1.293, 0.49], [6.593, 10.453, 3.09], [5.088, 0.179, 5.103], [10.369, 1.52, 7.432], [4.329, 3.63, 1.571], [4.741, 5.719, 11.111], [4.611, 10.208, 0.852], [9.578, 10.374, 6.395], [8.024, 2.926, 1.881], [6.129, 3.846, 6.122], [2.087, 3.1, 2.805], [6.436, 7.798, 0.467], [9.413, 10.752, 0.83]], "Si": [[3.503, 9.246, 1.485], [9.287, 6.893, 0.294], [4.631, 4.162, 5.677], [6.643, 7.688, 5.242], [0.931, 2.313, 0.135], [5.789, 0.579, 3.657], [2.421, 2.287, 6.789], [0.269, 6.705, 5.198], [4.976, 7.323, 0.18], [8.327, 2.181, 3.286], [2.79, 8.516, 9.868], [10.288, 0.565, 1.838], [8.799, 4.367, 9.465], [2.442, 10.637, 7.586], [7.42, 6.249, 2.752], [6.427, 11.001, 8.532], [6.507, 5.985, 7.934], [9.678, 4.691, 3.955], [7.966, 8.404, 9.088], [7.501, 2.569, 0.372], [11.09, 2.641, 8.396], [4.948, 10.009, 6.057], [10.584, 10.981, 7.523], [5.431, 4.603, 0.915], [3.449, 3.894, 2.953], [9.217, 8.796, 6.285]]}}, "structure_relaxed_by_dft": {"cubic_cell_side_angstrom": 11.146, "positions_angstrom": {"La": [[2.23, 0.84, 3.296], [11.12, 9.522, 10.96], [7.168, 9.94, 1.004], [3.179, 7.378, 4.22], [7.867, 2.648, 6.629], [1.072, 5.478, 1.643], [2.78, 5.695, 7.863], [4.468, 1.349, 0.184]], "O": [[1.938, 1.737, 5.392], [0.874, 6.994, 3.717], [6.786, 6.584, 6.438], [1.562, 6.71, 6.169], [6.283, 3.578, 0.008], [3.188, 5.529, 2.884], [2.887, 1.118, 7.773], [8.932, 8.273, 7.83], [2.639, 9.941, 8.987], [8.554, 2.993, 10.328], [9.097, 3.18, 4.411], [7.002, 1.736, 4.076], [5.239, 8.569, 5.378], [10.834, 7.194, 0.571], [5.861, 10.015, 7.382], [4.402, 3.554, 4.219], [4.365, 8.091, 10.013], [0.949, 10.644, 7.047], [8.319, 5.536, 3.925], [10.386, 7.909, 5.665], [3.587, 3.462, 6.736], [10.793, 1.907, 1.087], [4.622, 1.141, 2.763], [10.573, 5.299, 5.227], [5.019, 5.556, 8.253], [7.659, 4.763, 8.362], [0.4, 1.893, 9.746], [0.456, 10.82, 2.222], [3.36, 9.95, 6.432], [9.045, 5.549, 10.54], [10.428, 4.616, 2.602], [6.41, 5.263, 2.058], [4.115, 5.744, 5.687], [8.494, 6.9, 1.719], [7.326, 9.857, 9.417], [6.93, 7.187, 8.978], [2.35, 9.121, 0.24], [10.063, 3.905, 8.528], [6.968, 1.114, 0.435], [5.255, 0.44, 9.434], [10.415, 10.406, 9.034], [7.376, 0.963, 7.89], [7.899, 8.712, 5.41], [1.273, 3.231, 7.614], [4.044, 7.732, 1.492], [6.527, 7.239, 3.711], [8.876, 8.177, 10.497], [9.362, 0.96, 3.086], [1.223, 3.881, 0.022], [1.929, 7.392, 9.333], [2.969, 9.581, 2.941], [2.164, 1.34, 0.518], [6.617, 10.473, 3.096], [5.183, 0.177, 5.156], [10.363, 1.511, 7.476], [4.353, 3.643, 1.574], [4.778, 5.738, 0.008], [4.636, 10.253, 0.857], [9.613, 10.374, 6.439], [8.082, 2.972, 1.895], [6.13, 3.869, 6.155], [2.097, 3.16, 2.81], [6.458, 7.808, 0.489], [9.445, 10.708, 0.855]], "Si": [[3.512, 9.295, 1.467], [9.289, 6.875, 0.3], [4.644, 4.212, 5.683], [6.65, 7.706, 5.274], [0.925, 2.307, 0.122], [5.822, 0.574, 3.678], [2.414, 2.33, 6.766], [0.264, 6.734, 5.196], [4.997, 7.345, 0.18], [8.36, 2.197, 3.293], [2.837, 8.586, 9.859], [10.311, 0.532, 1.832], [8.806, 4.358, 9.486], [2.463, 10.707, 7.575], [7.443, 6.255, 2.785], [6.435, 10.996, 8.567], [6.516, 5.98, 7.957], [9.702, 4.686, 3.993], [7.976, 8.395, 9.124], [7.548, 2.586, 0.395], [11.11, 2.643, 8.408], [4.951, 10.028, 6.08], [10.596, 11.002, 7.577], [5.467, 4.622, 0.935], [3.474, 3.936, 2.954], [9.231, 8.802, 6.321]]}}, "run_times": ["melt and quench on the learned potential PET-MAD-S 1.6 (with VASP's single points, to correct its pressure), 5 runs (98 to 103 atoms): 3,770 to 8,505 s each on 4 vCPUs (AMD EPYC, Intel Xeon).", "r²SCAN+rVV10 relaxation in VASP, 6 runs (98 to 103 atoms): 391 to 676 s each on 16 vCPUs (AMD EPYC, Intel Xeon).", "r²SCAN response to a field in VASP, 4 runs (98 to 103 atoms): 1,126 to 3,069 s each on 16 vCPUs (AMD EPYC, Intel Xeon).", "r²SCAN+rVV10 force constants in VASP, 4 runs (98 to 103 atoms): 699 to 995 s each on 16 vCPUs (AMD EPYC, Intel Xeon).", "r²SCAN+rVV10 elastic constants in VASP, 6 runs (98 to 103 atoms): 903 to 1,822 s each on 16 vCPUs (AMD EPYC).", "HSE06 levels in VASP, 4 runs (98 to 103 atoms): 127 to 337 s each on 16 vCPUs (AMD EPYC, Intel Xeon).", "r²SCAN optical spectrum in VASP, 4 runs (98 to 103 atoms): 666 to 928 s each on 16 vCPUs (AMD EPYC, Intel Xeon).", "r²SCAN response to a field in VASP (again, by damped steps, as the Born charges had missed their sum rule), 3 runs (98 to 103 atoms): 1,337 to 2,629 s each on 16 vCPUs (AMD EPYC, Intel Xeon).", "melt and quench on the learned potential PET-MAD-S 1.6 (98 atoms): 5,393 s on 4 vCPUs (AMD EPYC)."]}